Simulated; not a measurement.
{"formula": "Cs4H2S", "space_group": "I-42d", "property": "relaxed structure and formation energy", "method": {"name": "r²SCAN+rVV10", "program": "dft"}, "notes": ["A learned potential took the relaxation's first steps, and DFT finished it. No distortion of lower symmetry was looked for, except any that an order of spins or orbitals brings, so the crystal may be unstable against one.", "The hull is built from a list of measured and predicted phases of these elements, in the same method. Most of those were relaxed by a learned potential and then loosely by DFT, which in a few left the potential's cell as it was.", "The formation energy leaves out zero-point energy, which matters with so much hydrogen.", "The formation energy is relative to bcc Cs, H₂ molecules and orthorhombic S₈.", "The gap in r²SCAN+rVV10 is typically 20 to 30% too narrow, by our tests."], "caution": "Some of these results are doubtful; see the notes after them.", "structure": {"cell": {"a": 9.99, "c": 9.739}, "sites": [["Cs", "16e", 0.0636, 0.1793, 0.3109], ["H", "8d", 0.3784, 0.25, 0.125], ["S", "4a", 0, 0, 0]], "relaxed_in": "r²SCAN+rVV10", "before_relaxation": {"source": "a calculated one from the Alexandria database", "space_group": "I-42d", "cell": {"a": 10.457, "c": 10.108}, "sites": [["Cs", "16e", 0.0029, 0.1843, 0.3213], ["H", "8d", 0.4934, 0.25, 0.125], ["S", "4a", 0, 0, 0]]}}, "values": {"formation_energy_eV_per_atom": -0.694, "energy_above_hull_meV_per_atom": 26, "cohesive_energy_eV_per_atom": 2.25, "band_gap_eV": 3.0, "gap_is_direct": false, "least_direct_gap_eV": 3.15, "density_g_per_cm3": 3.87, "volume_Å3_per_atom": 34.72, "magnetic_order": "none", "dimensions_of_bonding": 3, "is_polar": false, "nearest_neighbours_Å": {"Cs–H": 3.19, "Cs–S": 3.32}, "neighbours": {"Cs": "4 H at 3.19 to 3.70 Å and 2 S at 3.32 and 3.58 Å (S–Cs–S 107°)", "H": "8 Cs at 3.19 to 3.70 Å", "S": "8 Cs (4 at 3.32 and 4 at 3.58 Å)"}, "shortest_distances_of_other_pairs_Å": {"Cs–Cs": 3.8}, "lowest_mixture_of_other_formulas": [{"formula": "CsH", "space_group": "Pm-3m", "share_of_atoms": 0.571, "formation_energy_eV_per_atom": -0.3, "structure_is_from": "the Materials Project"}, {"formula": "Cs2S", "space_group": "Pnma", "share_of_atoms": 0.429, "formation_energy_eV_per_atom": -1.279, "structure_is_from": "the Materials Project"}], "energy_above_that_mixture_meV_per_atom": 26}, "notes_on_the_results": {"notes": ["The crystal's relaxation moved far from the starting structure.", "The CsH in the mixture lies 7 meV per atom below a measured form, which is in space group Fm-3m (COD 9008622).", "Another structure of this formula, one from Alexandria in space group I-42d too, is level with the crystal, and has nearly the same volume.", "No moments survive from a start with parallel spins.", "The band gap is indirect, from Γ to a point near k = (0, 0, 0.67). The least direct gap lies at a point near k = (0.03, 0, 0.65). Here k is in the reciprocal axes of the conventional cell."], "on_the_method": {"known_error": "On compounds with a large volume per atom in our tests, it missed measured formation enthalpies by 0.06 eV per atom and volumes by 1.7% on average. Its competing phases and elements may have used any of our builds. Put on one zero, their energies agreed within 0.13 meV per atom in nine of ten, but about one magnetic run in fifty ended in another state."}}, "run_times": {"relaxation_and_ground_state": ["The learned potential PET-MAD, first guess at the structure, which DFT may not use (14 atoms): 11 s on 4 vCPUs (Intel Xeon).", "r²SCAN+rVV10 single point, 2 runs (14 atoms): 29 s (3×3×3 k-mesh, spin-polarised) and 36 s (5×5×5 k-mesh) on 4 vCPUs (Intel Xeon).", "r²SCAN+rVV10 relaxation (14 atoms, 3×3×3 k-mesh, 10 steps): 13 s on 16 vCPUs (Intel Xeon).", "r²SCAN+rVV10 single point with band energies, 2 runs (14 atoms, 3×3×3 k-mesh): 12 s (bands at 45 k-points) and 19 s (bands at 38 k-points) on 16 vCPUs.", "r²SCAN+rVV10 single point with band energies (14 atoms, 3×3×3 k-mesh, bands at 16 k-points): 22 s on 4 vCPUs (Intel Xeon).", "Together these used 18 vCPU-minutes."]}}